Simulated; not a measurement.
{"formula": "Na5Pr4Si4O16F", "space_group": "I-4", "property": "point defect", "of": {"defect": "F vacancy"}, "method": {"name": "DD-RSH-CAM supercell at one k-point, with the atoms held where r²SCAN left them after a search in PBEsol, and corrected for its size", "program": "VASP 6.6.1, with our DFT code for the band gap and the permittivities, and pydefect 0.10.1 for the correction", "known_error": "Seven anion vacancies' levels were 0.2 eV from measured ones on average."}, "notes": ["Charges from +1 to −1 were calculated, in a supercell of 90 atoms whose images lie 11.8 Å apart. There, at one mean-value k-point, away from Γ, VASP relaxed six defect structures with PBEsol, and then, with r²SCAN, the best at each charge that the defect held. A relaxation stops, often at its first step in the second functional, once it is predicted to gain under 4 meV more in the first or 8 meV in the second, and that gain is counted. One that runs out of steps may have up to 50 meV left. The size correction (after Kumagai and Oba) uses a static permittivity of 10.5 to 16.8 by axis.", "In our tests on nine oxides of Zn, Cd or main-group metals, DD-RSH-CAM's gap was always wider than the measured one, by 0.7 eV on average. So this gap may be too wide, and levels may lie nearer one edge or both than is given.", "The remaining notes are on the crystal's structure and ground state.", "Pr is calculated as trivalent, with its 4f electrons held in the core, so their moment and levels are left out. Its PAW file is pslibrary's, regenerated with an added f projector that was set by agreement with VASP.", "Pr's filled 4f level can really lie above the anions' bands, and narrow the gap greatly.", "The gap in r²SCAN is usually too narrow, unless a real 4f level lies inside it."], "values": {"host_band_gap_eV": 8.34, "stable_charges": [1, 0, -1], "transition_levels": [{"charges": "+1/0", "above_valence_band_eV": 6.3, "below_conduction_band_eV": 2.04}, {"charges": "0/-1", "above_valence_band_eV": 7.11, "below_conduction_band_eV": 1.23}]}, "structure": {"cell": {"a": 12.019, "c": 5.495}, "sites": [["Na", "2a", 0, 0, 0], ["Na", "8g", 0.0885, 0.3947, 0.4839], ["Pr", "8g", 0.1177, 0.8155, 0.48], ["Si", "8g", 0.1008, 0.2478, 0.991], ["O", "8g", 0.0371, 0.2183, 0.7378], ["O", "8g", 0.0452, 0.1832, 0.22], ["O", "8g", 0.1052, 0.3825, 0.0333], ["O", "8g", 0.2018, 0.7715, 0.0493], ["F", "2b", 0, 0, 0.5]], "relaxed_in": "r²SCAN", "starting_structure": "a calculated one from the Materials Project"}, "ground_state": {"method": "r²SCAN", "program": "our DFT code", "energy_above_hull_meV_per_atom": 0, "magnetic_order_without_4f_moments": "none"}, "notes_on_the_results": {"notes": ["VASP then ran DD-RSH-CAM on three of the defect's structures and on the perfect cell, with the atoms held. Those are the states that were stable in r²SCAN or might become so, and the hybrid hasn't tested any other charge. The valence-band top is the perfect cell's highest level, moved by r²SCAN's step from its k-point to the true top, and the gap of 8.3 eV is DD-RSH-CAM's by our DFT code. The 4f electrons of Pr are held in the core, so any band edge, level or trapping that they would bring is left out. DD-RSH-CAM's share of exact exchange falls from 100% at short range to 33% at long range, which is the inverse of the crystal's electronic permittivity, and is half way between at 0.4 Å.", "As the Fermi level rises through the gap, the defect's charge goes from +1 to 0, then −1. (+1/0) lies 6.30 eV above the valence-band top and 2.04 eV below the conduction-band bottom. (0/−1) lies 7.11 eV above the valence-band top and 1.23 eV below the conduction-band bottom.", "Counting from the valence-band top, the study from r²SCAN's energies, in HSE06's gap of 6.2 eV, has (+1/0) at 4.89 eV; (0/−1) at 5.68 eV. That puts (+1/0) 1.35 eV and (0/−1) 0.56 eV below HSE06's conduction-band bottom.", "At a charge of +1, its 4 nearest Pr (at first 2.63 Å away) move about 0.1 Å outwards, its 8 nearest O (at first 2.74 to 2.97 Å away) move about 0.1 Å inwards, and its 2 nearest Na (at first 2.75 Å away) move about 0.25 Å outwards. At a charge of 0, with one unpaired electron and 71% of the atoms' spin on four Pr, its 4 nearest Pr (at first 2.63 Å away) move by under 0.05 Å on average, its 8 nearest O (at first 2.74 to 2.97 Å away) move by under 0.05 Å on average, and its 2 nearest Na (at first 2.75 Å away) move about 0.1 Å outwards. At a charge of −1, its 4 nearest Pr (at first 2.63 Å away) move about 0.05 Å inwards, its 8 nearest O (at first 2.74 to 2.97 Å away) move about 0.1 Å outwards, and its 2 nearest Na (at first 2.75 Å away) move about 0.05 Å inwards."]}, "run_times": {"this_property": ["Our DFT code, r²SCAN DFPT permittivity and Born charges with their ground state (30 atoms, 24 k-points): 2.5 min on 16 vCPUs (Intel Xeon).", "Our DFT code, RPA@r²SCAN dielectric matrix at one q-point with its ground state (30 atoms, 3 k-points, 1,656 empty bands, 150 eV screening cutoff): 2.0 min on 16 vCPUs (Intel Xeon).", "Our DFT code, DD-RSH-CAM single point (30 atoms, 24 k-points): 2.2 min on 16 vCPUs (Intel Xeon).", "Our DFT code, DD-RSH-CAM's screened stand-in single point with band energies (30 atoms, 24 k-points, bands at 1 k-point): 2.9 min on 16 vCPUs (Intel Xeon).", "Our DFT code, r²SCAN single point (30 atoms, 24 k-points): 25 s on 4 vCPUs (Intel Xeon).", "Our DFT code, HSE06 single point with band energies (30 atoms, 24 k-points, bands at 1 k-point): 79 s on 16 vCPUs (AMD EPYC).", "Our DFT code, r²SCAN single point with band energies (30 atoms, 81 k-points, bands at 4 k-points): 14 s on 16 vCPUs (Intel Xeon).", "Our DFT code, r²SCAN DFPT Γ-point phonons, permittivity and Born charges with their ground state (30 atoms, 24 k-points): 25 min on 16 vCPUs (Intel Xeon).", "pydefect, finite-size charge corrections, 7 runs: 2 to 3 s each on 4 vCPUs (AMD EPYC), summing to 15 s.", "Its runs, timed or not, include those on the perfect crystal, and the semilocal search for the defect's structures."]}}